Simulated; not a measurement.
{"formula": "Sr6V9O2S22", "space_group": "P-1", "property": "relaxed structure and formation energy", "method": {"name": "r²SCAN", "program": "dft", "known_error": "On compounds other than oxides and halides in our tests, it missed measured formation enthalpies by 0.06 eV per atom and volumes by 1.6% on average. Its competing phases and elements may have used one too. Put on one zero, their energies agreed within 0.13 meV per atom in nine of ten, but about one magnetic run in fifty ended in another state."}, "notes": ["A learned potential took the relaxation's first steps, and DFT finished it. No distortion of lower symmetry was looked for, except any that an order of spins or orbitals brings, so the crystal may be unstable against one.", "The hull is built from a list of measured and predicted phases of these elements, in the same method. Most of those were relaxed by a learned potential and then loosely by DFT, which in a few left the potential's cell as it was.", "In our tests the cohesive energies of 22 transition metals missed by 0.4 eV per atom on average, and a compound carries its elements' errors in proportion.", "A label such as Sr1 counts that element's sites, in the structure's order.", "r²SCAN can choose the wrong magnetic order, or give one to a crystal that really has none."], "caution": "Some of these results are doubtful; see the notes after them.", "values": {"formation_energy_eV_per_atom": -1.637, "energy_above_hull_meV_per_atom": 0, "cohesive_energy_eV_per_atom": 4.8, "band_gap_eV": 0.37, "gap_is_direct": true, "least_direct_gap_eV": 0.37, "density_g_per_cm3": 3.55, "volume_Å3_per_atom": 20.62, "magnetic_order": "ferromagnetic", "kind_of_order_is_decided_in_this_method": false, "net_moment_μB_per_formula_unit": 11.0, "dimensions_of_bonding": 3, "is_polar": false, "nearest_neighbours_Å": {"V–O": 1.7, "S–S": 2.11, "V–S": 2.15, "Sr–O": 2.65}, "neighbours": {"Sr1 and Sr2": "1 O at 2.65 to 2.67 Å and 7 S at 3.01 to 3.45 Å [more S from 3.70 Å]", "Sr3 and Sr5": "1 O at 2.70 to 2.71 Å, 8 S (6 at 3.01 to 3.15 and 2 at 3.58 to 3.69 Å) and 1 V at 3.54 to 3.55 Å [1 more S at 3.83 to 3.87 Å]", "Sr4": "1 O at 2.66 Å, 7 S at 3.00 to 3.48 Å and 1 V at 3.48 Å [1 more S at 3.85 Å]", "Sr6": "1 O at 2.72 Å, 7 S (6 at 3.02 to 3.12 and 1 at 3.57 Å) and 1 V at 3.53 Å [2 more S at 3.77 to 3.79 Å]", "V1 and V9": "1 O at 1.70 Å and 3 S at 2.15 to 2.16 Å [VOS₃ tetrahedron]", "V2, V3, V4, V6, V7 and V8": "6 S at 2.31 to 2.49 Å and 3 V at 3.03 to 3.19 Å [VS₆ octahedron, angles 81 to 100°]", "V5": "6 S at 2.29 to 2.48 Å and 2 V at 3.14 and 3.18 Å [VS₆ octahedron, angles 81 to 97°]", "O1 and O2": "1 V at 1.70 Å and 3 Sr at 2.65 to 2.72 Å", "S1, S5 and S20": "3 V at 2.41 to 2.49 Å and 1 Sr at 3.04 to 3.05 Å", "S2 and S21": "1 S at 2.11 Å and 3 Sr at 3.02 to 3.11 Å", "S3, S4, S18 and S22": "3 V at 2.29 to 2.45 Å and 1 Sr at 3.00 to 3.05 Å", "S6, S9 and S15": "1 V at 2.15 Å and 4 Sr (3 at 3.06 to 3.18 and 1 at 3.57 to 3.65 Å)", "S7, S12 and S19": "3 V at 2.38 to 2.48 Å and 1 Sr at 3.02 to 3.08 Å", "S8, S14 and S17": "1 V at 2.15 to 2.16 Å and 4 Sr at 3.09 to 3.48 Å", "S10": "3 V (2 at 2.35 and 1 at 2.38 Å) and 2 Sr at 3.69 and 3.70 Å", "S11": "3 V (1 at 2.33, 1 at 2.35 and 1 at 2.39 Å) and 2 Sr at 3.03 and 3.60 Å", "S13": "3 V (1 at 2.37, 1 at 2.39 and 1 at 2.49 Å)", "S16": "3 V (1 at 2.35 and 2 at 2.36 Å) and 1 Sr at 3.04 Å"}, "lowest_mixture_of_other_formulas": [{"formula": "V5S8", "space_group": "C2/m", "share_of_atoms": 0.426, "formation_energy_eV_per_atom": -1.2, "structure_is_from": "the Materials Project"}, {"formula": "SrS", "space_group": "Fm-3m", "share_of_atoms": 0.205, "formation_energy_eV_per_atom": -2.464, "structure_is_from": "the Materials Project"}, {"formula": "Sr3V2O3S4", "space_group": "P6_3", "share_of_atoms": 0.205, "formation_energy_eV_per_atom": -2.387, "structure_is_by_analogy": true}, {"formula": "VS4", "space_group": "C2/c", "share_of_atoms": 0.164, "formation_energy_eV_per_atom": -0.657, "structure_is_from": "the Materials Project"}], "energy_above_that_mixture_meV_per_atom": -23}, "measured": ["The calculation began from the structure of COD 4343711 (Gourdon et al., Inorganic Chemistry 40, 2898, 2001).", "Measured on Sr6V9S22O2 (R-3): volume 20.01 Å³/atom (diffraction)."], "structure": {"cell": {"a": 8.935, "b": 12.647, "c": 15.491, "alpha": 78.9, "beta": 89.97, "gamma": 69.87}, "sites": [["Sr", "2i", 0.0202, 0.1617, 0.2958], ["Sr", "2i", 0.0981, 0.1687, 0.0125], ["Sr", "2i", 0.1296, 0.1713, 0.6198], ["Sr", "2i", 0.3672, 0.8429, 0.8812], ["Sr", "2i", 0.4095, 0.8309, 0.498], ["Sr", "2i", 0.4645, 0.8312, 0.2032], ["V", "2i", 0.0182, 0.9584, 0.1715], ["V", "2i", 0.0542, 0.5033, 0.6087], ["V", "2i", 0.1022, 0.4994, 0.8085], ["V", "2i", 0.1996, 0.4955, 0.0391], ["V", "2i", 0.2391, 0.4991, 0.2427], ["V", "2i", 0.3258, 0.5009, 0.4766], ["V", "2i", 0.3737, 0.5046, 0.6762], ["V", "2i", 0.4631, 0.4985, 0.9048], ["V", "2i", 0.4792, 0.0347, 0.3273], ["O", "2i", 0.0548, 0.895, 0.8501], ["O", "2i", 0.4488, 0.1112, 0.6493], ["S", "2i", 0.0168, 0.3921, 0.0787], ["S", "2i", 0.046, 0.9093, 0.5132], ["S", "2i", 0.05, 0.6209, 0.1353], ["S", "2i", 0.0981, 0.3747, 0.296], ["S", "2i", 0.122, 0.6055, 0.3548], ["S", "2i", 0.1479, 0.8998, 0.2984], ["S", "2i", 0.1621, 0.3848, 0.5053], ["S", "2i", 0.1722, 0.9029, 0.0699], ["S", "2i", 0.1799, 0.1012, 0.8269], ["S", "2i", 0.1867, 0.6345, 0.5638], ["S", "2i", 0.2387, 0.3714, 0.7193], ["S", "2i", 0.2631, 0.6181, 0.7821], ["S", "2i", 0.3039, 0.3813, 0.932], ["S", "2i", 0.3203, 0.907, 0.6751], ["S", "2i", 0.3256, 0.0933, 0.4281], ["S", "2i", 0.329, 0.6293, 0.9931], ["S", "2i", 0.3472, 0.0931, 0.2004], ["S", "2i", 0.3875, 0.3751, 0.1507], ["S", "2i", 0.4176, 0.6052, 0.2075], ["S", "2i", 0.4468, 0.3927, 0.3654], ["S", "2i", 0.4548, 0.0909, 0.9848], ["S", "2i", 0.4743, 0.6228, 0.4165]], "relaxed_in": "r²SCAN", "before_relaxation": {"source": "a measured one from the Crystallography Open Database", "space_group": "R-3", "cell": {"a": 8.791, "c": 34.981}, "sites": [["Sr", "18f", 0.0215, 0.4047, 0.8885], ["V", "3a", 0, 0, 0], ["V", "6c", 0, 0, 0.1528], ["V", "18f", 0.0458, 0.814, 0.6659], ["O", "6c", 0, 0, 0.2028], ["S", "6c", 0, 0, 0.3766], ["S", "6c", 0, 0, 0.47], ["S", "18f", 0.0131, 0.2385, 0.1334], ["S", "18f", 0.0442, 0.8081, 0.2927], ["S", "18f", 0.0467, 0.8087, 0.0396]]}}, "notes_on_the_results": {"notes": ["The crystal's relaxation began in space group R-3 with 39 atoms in the primitive cell, and didn't keep that symmetry.", "Through its 1 O and 7 to 8 S, each Sr shares faces with 0 to 1 Sr and 0 to 1 V, edges with 6 to 7 Sr and 2 to 5 V, and corners with 2 Sr and 4 to 7 V. Through its 0 to 1 O and 3 to 6 S, each V shares a face with 0 to 1 Sr, edges with 0 to 6 Sr and 0 to 6 V, and corners with 2 to 6 Sr.", "The formation energy is relative to fcc Sr (ferromagnetic in r²SCAN, unlike the real metal; the moments lower that metal by about 8 meV per Sr atom), bcc V, O₂ molecules and orthorhombic S₈.", "Another structure of this formula, a measured one (COD 4343711) in space group R-3, lies 3 meV per atom above the crystal, which counts as a tie, and has nearly the same volume.", "The magnetic order is undecided, since an order that lay near or below parallel spins in rougher runs has no final run on this structure.", "The band gap is direct, at the zone-boundary point k = (0.5, 0, 0). Both edges of the gap belong to the majority spin. The valence bands are as high at the zone-boundary point k = (0.5, 0, −0.5), to within 0.01 eV. Here k is in the reciprocal axes of the conventional cell.", "Without a U, the gap in r²SCAN of a compound with moments on an open d shell can be several times too narrow."]}, "run_times": {"relaxation_and_ground_state": ["The learned potential PET-OMat, first guess at the structure, which DFT may not use (39 atoms): 9 s on 4 vCPUs (Intel Xeon).", "r²SCAN single point, 15 runs (spin-polarised): from 22 s (39 atoms, 25 k-points, light settings) to 82 min (39 atoms, 256 k-points) on 16 vCPUs (AMD EPYC), summing to 2.2 h.", "r²SCAN relaxation, 2 runs (39 atoms, 81 k-points, spin-polarised, 8 steps): 9.0 to 13 min each on 16 vCPUs.", "r²SCAN single point, 20 runs: from 14 s (39 atoms, 81 k-points, light settings) to 12 min (78 atoms, 64 k-points, spin-polarised, light settings) on 16 vCPUs (AMD EPYC), summing to 69 min.", "r²SCAN single point, 7 runs (156 atoms, 64 k-points, spin-polarised): from 3.5 min to 27 min (both of those: light settings) on 32 vCPUs, summing to 80 min.", "r²SCAN relaxation, 5 runs (spin-polarised): from 90 s (39 atoms, 60 k-points, 2 steps) to 24 min (156 atoms, 8 k-points, 12 steps) on 16 vCPUs (AMD EPYC), summing to 40 min.", "r²SCAN single point with band energies, 3 runs (78 atoms, 30 k-points, spin-polarised): from 3.7 min (bands at 15 k-points) to 6.8 min (bands at 66 k-points) on 16 vCPUs (AMD EPYC), summing to 16 min.", "Together these used 117 vCPU-hours."]}}